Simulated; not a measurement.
{"material": "amorphous Hf₈₂Sc₁₂Si₆ oxynitride with 30% N", "family": "amorphous high-κ oxides", "design": {"base": "Hf", "second": "Si", "second_percent": 6, "third": "Sc", "third_percent": 12, "fourth": null, "fourth_percent": 0, "nitrogen": 30}, "nominal_atomic_percent": {"Hf": 30.52, "N": 18.83, "O": 43.95, "Sc": 4.47, "Si": 2.23}, "method": "One cell of this glass, which learned potentials quenched from the melt and DFT then relaxed. One cell's values scatter about the glass's. Springs kept the hot anions from pairing. So fast a quench leaves more disorder than a real glass has, and the composition may really crystallise or unmix. VASP then calculated the cells in r²SCAN+rVV10 at one k-point, without spin. A cell counts as relaxed if no force is over 0.15 eV/Å. A learned potential proposes how the ions follow a strain or a field, and directions in which it slides are pinned. That can leave one cell's modulus a fifth too high. The moduli are Voigt's averages, an upper bound. Neighbours are counted within 1.32 times the cation's usual distance to its three nearest anions, and their means are over the cations. The mean bond length averages each kind of bond's median. The formation energy is from the elements' crystals and molecules, whose runs had their own cutoff and k-meshes, with no correction. The electrons' responses are plain r²SCAN's. The spectrum is of independent electrons on a finer mesh, with the empty bands raised by HSE06's shift. Tauc's line is fitted where α is 30,000 to 200,000 per cm, and no gap is given where it ends well below the cells' lowest transitions. The index is at 633 nm, from ε∞ in a finite field, with that spectrum's dispersion.", "check_against_measurements": {"summary": "Against measurements on dense films and bulk glasses of oxides and oxynitrides, this method's mean error, and its root-mean-square error in a change, were: density 1% low and 5% (45 cases); Young's modulus 18% low and 21% (29 cases); index 1% high and 3% (34 cases); dielectric constant κ 3% low and 37% (76 cases); Tauc gap 13% low and 23% (31 cases, and 1 with no value). Over amorphous materials of all sorts, they were 1% high and 2% for 50 bond lengths, and 1% high and 13% for 53 coordination numbers. No formation energy or thermal conductivity was compared.", "properties": {"density": {"bar": "met", "least_change_taken_as_resolved": "12%"}, "Young's modulus": {"bar": "missed, with an error in a change of 21% (23% among films), against a bar of 11% and 64% for predicting no change", "least_change_taken_as_resolved": "26%"}, "refractive index": {"bar": "missed, with an error in a change of 4.1% among films, against a bar of 3.5% and 19% for predicting no change", "least_change_taken_as_resolved": "7%"}, "dielectric constant κ": {"bar": "missed, with an error in a change of 37% (45% among films), against a bar of 15% and 90% for predicting no change", "least_change_taken_as_resolved": "57%"}, "Tauc gap": {"bar": "missed, with an error in a change of 23%, against a bar of 9% and 39% for predicting no change", "least_change_taken_as_resolved": "26%"}, "mean bond length": {"bar": "missed, with an error in a change of 2.7% among films, against a bar of 2% and 22% for predicting no change", "least_change_taken_as_resolved": "4%"}, "mean coordination number": {"bar": "missed, with an error in a change of 13% (15% among films), against a bar of 10% and 69% for predicting no change", "least_change_taken_as_resolved": "17%"}}}, "atoms_in_the_cell": {"Hf": 31, "N": 19, "O": 45, "Sc": 5, "Si": 2}, "density_g_per_cm3": 8.809, "youngs_modulus_gpa": 124.811, "mean_coordination": 6.026, "mean_bond_length_angstrom": 2.109, "formation_energy_ev_per_atom": -3.019, "static_dielectric_constant": 27.26, "refractive_index": 2.304, "tauc_gap_ev": 3.638, "bulk_modulus_gpa": 129.203, "shear_modulus_gpa": 46.606, "electronic_dielectric_constant": 5.051, "hse06_gap_between_levels_at_gamma_ev": 3.705, "failures": [], "structure_from_the_learned_potential": {"cubic_cell_side_angstrom": 10.872, "positions_angstrom": {"Hf": [[10.099, 7.31, 2.986], [6.622, 0.219, 10.178], [10.419, 7.801, 7.218], [7.443, 5.543, 2.628], [4.412, 3.335, 9.199], [2.38, 7.67, 2.852], [9.632, 5.551, 0.187], [9.304, 2.655, 2.48], [4.237, 0.504, 6.98], [5.9, 2.515, 1.658], [10.74, 2.54, 5.918], [3.851, 8.754, 9.843], [0.09, 10.049, 4.245], [1.236, 6.079, 5.419], [9.295, 8.611, 10.278], [6.32, 9.103, 7.26], [5.025, 8.322, 4.333], [0.581, 10.798, 1.201], [7.27, 1.883, 7.514], [1.318, 10.77, 9.163], [7.671, 6.541, 5.718], [6.111, 8.283, 1.23], [8.107, 10.64, 2.472], [0.907, 4.655, 1.991], [3.948, 4.693, 3.454], [4.109, 5.827, 0.358], [1.713, 5.545, 9.098], [9.245, 4.761, 7.903], [10.455, 2.344, 9.948], [7.008, 6.022, 9.552], [5.501, 0.657, 4.189]], "N": [[1.344, 6.774, 7.414], [1.368, 3.903, 6.081], [10.009, 0.623, 2.453], [5.307, 9.974, 5.692], [8.255, 8.356, 6.623], [5.818, 0.328, 8.248], [8.932, 3.035, 6.851], [4.037, 4.485, 5.562], [0.727, 8.983, 2.595], [5.181, 9.89, 0.11], [9.524, 5.37, 2.251], [3.326, 4.868, 8.011], [5.808, 7.295, 5.924], [1.218, 1.374, 10.489], [0.847, 6.154, 3.392], [8.951, 9.69, 4.131], [9.318, 6.837, 9.169], [10.379, 3.296, 0.896], [3.164, 6.94, 4.715]], "O": [[9.975, 7.601, 0.944], [0.802, 0.942, 5.001], [3.37, 2.356, 7.509], [2.108, 0.585, 2.283], [5.175, 3.018, 3.684], [7.399, 1.147, 0.982], [2.868, 5.781, 1.984], [7.557, 3.592, 2.071], [10.351, 3.146, 4.056], [5.323, 2.088, 10.577], [6.003, 1.696, 5.886], [8.267, 7.081, 3.832], [7.345, 5.631, 7.582], [3.455, 9.345, 3.463], [3.042, 10.286, 8.251], [10.29, 9.932, 6.381], [9.762, 5.934, 6.318], [8.037, 0.089, 6.586], [8.402, 1.393, 9.192], [5.773, 6.982, 2.831], [6.137, 9.646, 2.998], [2.209, 9.754, 10.795], [3.044, 4.271, 10.497], [3.834, 8.041, 1.282], [5.493, 7.292, 10.398], [10.111, 10.559, 10.479], [7.322, 1.306, 3.501], [3.638, 1.064, 5.058], [0.062, 4.113, 8.963], [7.058, 4.91, 4.57], [8.323, 4.463, 9.819], [4.753, 8.145, 8.107], [2.881, 6.957, 9.948], [0.13, 7.931, 5.123], [2.362, 3.549, 3.034], [5.959, 3.343, 7.81], [0.778, 5.625, 0.219], [4.712, 0.988, 2.317], [5.191, 4.598, 1.741], [7.744, 9.529, 9.135], [0.081, 1.169, 8.02], [10.772, 9.151, 8.732], [7.859, 9.295, 0.894], [5.504, 4.837, 9.976], [7.528, 6.486, 0.692]], "Sc": [[2.291, 1.714, 3.84], [3.679, 10.284, 1.63], [5.884, 3.669, 5.582], [4.02, 6.535, 6.727], [9.387, 10.728, 8.225]], "Si": [[8.74, 9.718, 5.771], [2.959, 3.82, 6.716]]}}, "structure_relaxed_by_dft": {"cubic_cell_side_angstrom": 10.863, "positions_angstrom": {"Hf": [[10.079, 7.345, 3.042], [6.64, 0.219, 10.192], [10.432, 7.761, 7.182], [7.414, 5.54, 2.626], [4.417, 3.302, 9.204], [2.397, 7.701, 2.824], [9.612, 5.567, 0.22], [9.314, 2.659, 2.485], [4.243, 0.471, 6.968], [5.916, 2.513, 1.694], [10.745, 2.524, 5.968], [3.833, 8.755, 9.84], [0.065, 10.205, 4.122], [1.278, 6.058, 5.366], [9.29, 8.61, 10.253], [6.347, 9.077, 7.275], [5.016, 8.277, 4.366], [0.609, 10.818, 1.148], [7.253, 1.843, 7.482], [1.314, 10.756, 9.114], [7.663, 6.485, 5.731], [6.081, 8.294, 1.246], [8.08, 10.62, 2.458], [0.964, 4.673, 1.962], [4.018, 4.767, 3.451], [4.11, 5.816, 0.333], [1.705, 5.528, 9.098], [9.194, 4.726, 7.928], [10.41, 2.336, 9.932], [6.99, 6.032, 9.565], [5.484, 0.593, 4.187]], "N": [[1.371, 6.75, 7.39], [1.342, 3.907, 6.123], [10.026, 0.607, 2.494], [5.298, 9.93, 5.7], [8.261, 8.324, 6.597], [5.821, 0.324, 8.256], [8.906, 3.011, 6.873], [3.986, 4.49, 5.562], [0.763, 9.014, 2.604], [5.163, 9.898, 0.112], [9.528, 5.372, 2.28], [3.337, 4.841, 8.035], [5.8, 7.268, 5.957], [1.227, 1.385, 10.441], [0.88, 6.183, 3.343], [8.952, 9.601, 4.065], [9.292, 6.838, 9.177], [10.394, 3.3, 0.891], [3.191, 6.957, 4.703]], "O": [[9.933, 7.655, 0.987], [0.862, 0.998, 4.999], [3.362, 2.333, 7.495], [2.078, 0.649, 2.29], [5.122, 3.012, 3.678], [7.451, 1.186, 0.986], [2.908, 5.803, 1.971], [7.564, 3.584, 2.135], [10.31, 3.129, 4.098], [5.348, 2.084, 10.594], [5.996, 1.656, 5.866], [8.208, 7.044, 3.838], [7.311, 5.611, 7.609], [3.502, 9.367, 3.438], [3.056, 10.244, 8.248], [10.309, 9.91, 6.294], [9.697, 5.895, 6.36], [8.037, 0.052, 6.54], [8.402, 1.37, 9.175], [5.687, 6.945, 2.819], [6.169, 9.611, 3.009], [2.165, 9.752, 10.773], [3.032, 4.252, 10.509], [3.821, 8.082, 1.248], [5.49, 7.289, 10.408], [10.118, 10.592, 10.427], [7.286, 1.288, 3.484], [3.648, 1.04, 5.055], [0.04, 4.116, 8.983], [6.934, 4.912, 4.562], [8.299, 4.464, 9.857], [4.764, 8.126, 8.129], [2.891, 6.94, 9.928], [0.084, 7.793, 5.127], [2.393, 3.632, 3.07], [5.94, 3.307, 7.788], [0.778, 5.667, 0.208], [4.718, 0.972, 2.315], [5.236, 4.588, 1.721], [7.743, 9.515, 9.095], [0.084, 1.173, 7.965], [10.746, 9.148, 8.693], [7.8, 9.347, 0.826], [5.489, 4.827, 9.938], [7.52, 6.492, 0.719]], "Sc": [[2.355, 1.786, 3.845], [3.655, 10.311, 1.616], [5.823, 3.63, 5.593], [4.01, 6.538, 6.783], [9.387, 10.711, 8.17]], "Si": [[8.755, 9.661, 5.713], [2.938, 3.81, 6.735]]}}, "run_times": ["melt and quench on the learned potential PET-MAD-S 1.6 (with VASP's single points, to correct its pressure), 6 runs (97 to 105 atoms): 5,692 to 9,178 s each on 4 vCPUs (AMD EPYC, Intel Xeon).", "r²SCAN+rVV10 relaxation in VASP, 6 runs (97 to 105 atoms): 462 to 2,259 s each on 16 vCPUs (AMD EPYC, Intel Xeon).", "r²SCAN response to a field in VASP, 4 runs (97 to 105 atoms): 1,316 to 2,577 s each on 16 vCPUs (AMD EPYC, Intel Xeon).", "r²SCAN+rVV10 force constants in VASP, 4 runs (97 to 105 atoms): 787 to 1,097 s each on 16 vCPUs (AMD EPYC, Intel Xeon).", "r²SCAN+rVV10 elastic constants in VASP, 6 runs (97 to 105 atoms): 1,179 to 1,694 s each on 16 vCPUs (AMD EPYC, Intel Xeon).", "HSE06 levels in VASP, 4 runs (97 to 105 atoms): 248 to 412 s each on 16 vCPUs (AMD EPYC).", "r²SCAN optical spectrum in VASP, 4 runs (97 to 105 atoms): 729 to 861 s each on 16 vCPUs (AMD EPYC, Intel Xeon)."]}